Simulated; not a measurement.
{"formula": "BaAu2SiSeS3", "space_group": "P1", "property": "relaxed structure and formation energy", "method": {"name": "r²SCAN+rVV10", "program": "our DFT code", "known_error": "On compounds with a large volume per atom in our tests, it missed measured formation enthalpies by 0.06 eV per atom and volumes by 1.7% on average. Its competing phases and elements may have used any of our builds. Put on one zero, their energies agreed within 0.13 meV per atom in nine of ten, but about one magnetic run in fifty ended in another state."}, "notes": ["A learned potential took the relaxation's first steps, and DFT finished it. No distortion of lower symmetry was looked for, except any that an order of spins or orbitals brings, so the crystal may be unstable against one.", "The values with spin–orbit coupling rest on a further run, with no atom moved. All the others leave it out. In our tests on six compounds, our DFT code and VASP differed by 0.01 eV per atom on average in the coupling's effect on the formation energy.", "The hull is built from a list of measured and predicted phases of these elements, in the same method. Most of those were relaxed by a learned potential and then loosely by DFT, which in a few left the potential's cell as it was.", "In our tests the cohesive energies of 22 transition metals missed by 0.4 eV per atom on average, and a compound carries its elements' errors in proportion.", "A label such as Au1 counts that element's sites, in the structure's order.", "Our list of phases has no other structure of this formula, so none was compared."], "caution": "Some of these results are doubtful; see the notes after them.", "structure": {"cell": {"a": 6.352, "b": 6.367, "c": 6.447, "alpha": 77.94, "beta": 60.27, "gamma": 61.08}, "sites": [["Ba", "1a", 0, 0, 0], ["Au", "1a", 0.4895, 0.3261, 0.6818], ["Au", "1a", 0.5009, 0.692, 0.3294], ["Si", "1a", 0.9874, 0.5014, 0.5129], ["Se", "1a", 0.3658, 0.4876, 0.1703], ["S", "1a", 0.0194, 0.5103, 0.827], ["S", "1a", 0.6451, 0.8274, 0.5206], ["S", "1a", 0.9611, 0.1812, 0.5011]], "relaxed_in": "r²SCAN+rVV10", "before_relaxation": {"source": "a calculated one from the Open Quantum Materials Database", "space_group": "P1", "cell": {"a": 6.447, "b": 6.458, "c": 6.529, "alpha": 79.05, "beta": 60.5, "gamma": 60.98}, "sites": [["Ba", "1a", 0, 0, 0], ["Au", "1a", 0.4875, 0.3282, 0.6798], ["Au", "1a", 0.5001, 0.6864, 0.3297], ["Si", "1a", 0.9847, 0.4998, 0.5128], ["Se", "1a", 0.3609, 0.4852, 0.1706], ["S", "1a", 0.0177, 0.5083, 0.8249], ["S", "1a", 0.646, 0.824, 0.5172], ["S", "1a", 0.958, 0.1813, 0.5032]]}}, "values": {"formation_energy_eV_per_atom": -0.944, "energy_above_hull_meV_per_atom": 68, "cohesive_energy_eV_per_atom": 4.27, "band_gap_eV": 1.09, "gap_is_direct": false, "least_direct_gap_eV": 1.52, "density_g_per_cm3": 6.16, "volume_Å3_per_atom": 24.76, "magnetic_order": "none", "formation_energy_with_spin_orbit_eV_per_atom": -0.932, "band_gap_with_spin_orbit_eV": 1.04, "least_direct_gap_with_spin_orbit_eV": 1.47, "dimensions_of_bonding": 3, "is_polar": true, "nearest_neighbours_Å": {"Si–S": 2.14, "Si–Se": 2.3, "Au–S": 2.33, "Ba–S": 3.25}, "neighbours": {"Ba": "6 S at 3.25 to 3.51 Å and 2 Se at 3.31 and 3.47 Å", "Au1": "3 S (1 at 2.34, 1 at 2.35 and 1 at 3.08 Å, the nearest two 173° apart), 1 Au at 2.90 Å and 1 Se at 3.12 Å [AuS₃Se, with angles of 83 to 173°; 1 more S at 3.59 Å]", "Au2": "3 S (1 at 2.33, 1 at 3.16 and 1 at 3.17 Å), 1 Se at 2.45 Å and 1 Au at 2.90 Å [AuS₃Se, with angles of 81 to 170°; 2 more S at 3.59 to 3.62 Å]", "Si": "3 S (1 at 2.14 and 2 at 2.15 Å) and 1 Se at 2.30 Å [SiS₃Se tetrahedron, angles 106 to 114°]", "Se": "1 Si at 2.30 Å, 2 Au at 2.45 and 3.12 Å and 2 Ba at 3.31 and 3.47 Å", "S1, S2 and S3": "1 Si at 2.14 to 2.15 Å, 2 Au (1 at 2.33 to 2.35 and 1 at 3.08 to 3.17 Å) and 2 Ba at 3.25 to 3.51 Å"}, "shortest_distances_of_other_pairs_Å": {"Au–Si": 3.44, "Ba–Si": 3.98}, "lowest_mixture_of_other_formulas": [{"formula": "BaSi2S5", "space_group": "Fd-3m", "share_of_atoms": 0.333, "formation_energy_eV_per_atom": -1.289, "structure_is_by_analogy": true}, {"formula": "Ba2SiS4", "space_group": "P2_1/m", "share_of_atoms": 0.292, "formation_energy_eV_per_atom": -1.919, "structure_is_by_analogy": true}, {"formula": "AuSe", "space_group": "C2/m", "share_of_atoms": 0.25, "formation_energy_eV_per_atom": -0.088, "structure_is_from": "the Materials Project"}, {"formula": "Au", "share_of_atoms": 0.125}], "energy_above_that_mixture_meV_per_atom": 68}, "notes_on_the_results": {"notes": ["Through its 2 Se and 6 S, Ba shares edges with 8 Au and 2 Si, and corners with 8 Ba and 4 Si. Through its 1 Se and 3 S, each Au shares edges with 4 Ba, and corners with 4 Au (Au–S/Se–Au 134 to 141°) and 4 Si. Through its 1 Se and 3 S, Si shares edges with 2 Ba, and corners with 4 Ba and 8 Au.", "The formation energy is relative to bcc Ba, fcc Au, diamond Si, trigonal Se and orthorhombic S₈.", "No moments survive from a start with parallel spins.", "The band gap is indirect, from the zone-boundary point k = (0, 0.5, −0.5) to Γ. The least direct gap lies at the zone-boundary point k = (0, 0.5, −0.5). Here k is in the reciprocal axes of the conventional cell.", "At its size, the gap in r²SCAN+rVV10 is typically 20 to 40% too narrow, by our tests, and can be under half the real one."]}, "run_times": {"relaxation_and_ground_state": ["The learned potential PET-MAD, first guess at the structure, which DFT may not use (8 atoms): 9 s on 4 vCPUs (Intel Xeon).", "Our DFT code, r²SCAN+rVV10 single point, 2 runs (8 atoms): 11 s (4×4×4 k-mesh, spin-polarised) and 13 s (6×6×6 k-mesh) on 16 vCPUs (AMD EPYC).", "Our DFT code, r²SCAN+rVV10 single point (8 atoms, 3×3×3 k-mesh): 8 s on 4 vCPUs (AMD EPYC).", "Our DFT code, r²SCAN+rVV10 relaxation (8 atoms, 4×4×4 k-mesh, 6 steps): 13 s on 16 vCPUs (AMD EPYC).", "Our DFT code, r²SCAN+rVV10 single point with band energies (8 atoms, 4×4×4 k-mesh, bands at 228 k-points): 15 s on 16 vCPUs (AMD EPYC).", "Our DFT code, r²SCAN+rVV10 single point with band energies (8 atoms, 4×4×4 k-mesh, bands at 30 k-points): 23 s on 4 vCPUs (AMD EPYC).", "Our DFT code, r²SCAN+rVV10+SOC single point with band energies (8 atoms, 3×3×3 k-mesh, bands at 13 k-points): 12 s on 16 vCPUs (AMD EPYC).", "Together these used 20 vCPU-minutes."]}}